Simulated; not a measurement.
{"formula": "Zn2TiWO6", "space_group": "R3", "property": "Bader charges", "method": {"name": "r²SCAN+U (U = 1.4 eV on Ti and 3 eV on W), with Bader's analysis of the density", "program": "our DFT code", "known_error": "In our tests on over 100 crystals, our DFT code's and VASP's mean charges of an element differed by 0.01 e in the median, and by about 0.3 e at most, in perchlorates, where our DFT code's match a calculation with all the electrons."}, "notes": ["A Bader charge is not an oxidation state: in a salt it's usually smaller, and in an alloy it also counts how the atoms share the space.", "Our own script averages the atoms' charges, and gives any maximum of the density on a bond between two like atoms of a non-metal or metalloid to those atoms.", "The values leave out spin–orbit coupling.", "The remaining notes are on the crystal's structure and ground state.", "The gap in r²SCAN+U may be too narrow, but a U on Mo or W can also open a gap in a crystal that is really a metal.", "The magnetic orders were compared without spin–orbit coupling, which is strong on W, and can change which is lowest.", "r²SCAN+U can choose the wrong magnetic order, or give one to a crystal that really has none."], "caution": "The crystal's structure or ground state is in some doubt; see the notes after the results.", "structure": {"cell": {"a": 5.163, "c": 13.886}, "sites": [["Zn", "3a", 0, 0, 0], ["Zn", "3a", 0, 0, 0.4885], ["Ti", "3a", 0, 0, 0.2184], ["W", "3a", 0, 0, 0.715], ["O", "9b", -0.0036, 0.6303, 0.9573], ["O", "9b", 0.0438, 0.3509, 0.793]], "relaxed_in": "r²SCAN+U (U = 1.4 eV on Ti and 3 eV on W)", "starting_structure": "a calculated one from the Alexandria database"}, "values": {"mean_charges_e": {"Zn": 1.35, "Ti": 2.4, "W": 2.54, "O": -1.27}, "mean_basin_volumes_Å3": {"Zn": 9.4, "Ti": 6.9, "W": 10.8, "O": 11.7}}, "ground_state": {"method": "r²SCAN+U", "program": "our DFT code", "energy_above_hull_meV_per_atom": 81, "magnetic_order": "antiferromagnetic"}, "notes_on_the_results": {"notes": ["The remaining notes are on the crystal's structure and ground state.", "The lowest calculated mixture of competing phases rests on the fitted energy of W, with which that metal's compounds are usually off by 0.1 eV for each of its atoms, and seldom by over 0.3. Alloys and other metal-rich compounds of W are left out in r²SCAN+U, and one of them might lower the mixture."]}, "run_times": {"this_property": ["Our DFT code, r²SCAN+U single point with Bader charges (20 atoms, 196 k-points, spin-polarised): 31 s on 16 vCPUs (AMD EPYC)."]}}